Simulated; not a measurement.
{"what": "Modifying a surface, as before an etch: O replaced by 2 F, on bare α-quartz SiO₂(0001), closed by siloxane bridges", "coverage": "4 exchanges in the cell, which is 2.8 per nm², or 4/7 for each (1×1) cell of the unreconstructed face", "series": "The coverage changes, through 1, 2, 4, 5, 7 and 10 in the cell.", "method": "Plane-wave PAW DFT in our DFT code, with a smooth cutoff centred on 570 eV, a Γ-centred 2×2 mesh, a dipole correction, and Gaussian smearing of 0.02 eV, extrapolated to zero. Slabs and gases were relaxed in r²SCAN+rVV10. RPBE, rev-vdW-DF2 and HSE06 are single points on the r²SCAN+rVV10 structures and lattice, and of those only rev-vdW-DF2 has dispersion. The cell keeps the untreated lattice, so a modified layer can be strained. Energies have no zero-point, thermal or spin–orbit terms, and none is a barrier. Each slab's energy had a search for lower electronic states, spin-polarised ones included (a lighter one in HSE06). Each gas is the lowest of a few shapes, in each functional's own lowest spin, which needn't be the measured ground state.", "starting_surface": "H₁₄O₇₇Si₃₅, over 143.6 Å². The slab was cut from the bulk crystal, with five planes of Si. Its lowest layers are held at the bulk's places, and their cut bonds are capped with OH. Its top was annealed with the learned potential PET-MAD-S 1.6, and r²SCAN+rVV10 then chose among several forms. Its highest filled level lies at its back.", "search": "Basin hopping with short anneals, on the learned potentials PET-MAD-XS and PET-MAD-S (1.6), which have no spin, tried 7,046 structures, with the added atoms on the surface, in its bonds and beneath it. From the lowest, 200 more were tried on another learned potential. The lowest structures at a lower coverage (repeated at other sites), at a neighbouring coverage (after a further search) and with other added elements were also tried here, first on a learned potential. The structure shown was missed by this coverage's own search, and made by repeating a lower coverage's changes at other sites. The surface's own atoms could move, but none was added or lost beyond the exchange, which fixes only the net composition. A structure didn't count if a molecule had come off, if two like added atoms had bonded, if one lay among the held atoms, or if it stood over 6 Å above the starting top. DFT calculated 26 of them and relaxed 13, with PET-MAD-S choosing the optimiser's steps. The lowest in this cell needn't be the real surface's form, nor one that it can reach.", "known_errors": "This surface's values haven't been checked against measurements. On elemental metals, r²SCAN+rVV10 overbound 14 measured adatoms by a mean 12% of their bonds (0.41 eV), and RPBE erred by 5%. Against nine measured enthalpies of reactions among main-group gases, the bare electronic energies were off by a mean 2% (0.16 eV) in r²SCAN+rVV10, 8% in RPBE, 5% in rev-vdW-DF2 and 2% in HSE06. Against four of tungsten's fluorides, which also lack spin–orbit coupling, r²SCAN+rVV10 overbound by a mean 7% (0.9 eV). Removal energies haven't been checked against measurements, and aren't etch rates. They can jump by several eV between coverages, with how well the hole heals. Of about 1,600 whose remaining atoms another calculation also reached, a fifth were over 10% lower with the rest in its lowest known form. RPBE's removal energies can be far below the others'. In one test each on Si, TiN and HfO₂, relaxing the slabs in RPBE at its own volume raised them by 1, 5 and 19% (up to 0.65 eV), which closed under a fifth of that difference. A second search, twice as hard and from another seed, ended over 0.05 eV a cell above or below the first in 3 of 78 plain overlayers, and in 33 of 76 rebuilt layers. Those 33 differed by a median 3% of the mean reaction energy (0.04 eV), and four by over 10%. On the same structures and one k-point, VASP differed from our DFT code by a mean 0.7% in both 173 reaction energies (0.01 eV) and 100 removal energies (0.03 eV). Lower structures can still have been missed. A rebuilt layer's shift of levels depends on the structure that its search ended in, which all the methods share. In 76 such layers a second search moved it by a mean 22% (0.24 eV) in r²SCAN+rVV10, and by up to 2 eV, with a change of sign. It moved 78 plain overlayers' shifts by a mean 4%, and seven of those by 0.05 to 0.5 eV.", "lowest_structure_in_r²SCAN+rVV10": "Back bonds broken in the cell, besides those of the atoms that were exchanged: 0. Added atoms that lie beneath a neighbour: 0. Added atoms that lie within the surface, under atoms that they aren't bonded to: 4. Atoms other than H, N, O, S and halogens that lie over 1.2 Å from the starting places that they best match: 4 Si (up to 1.4 Å).", "reaction_energies_eV (negative is downhill)": [{"reaction": "O(surface) + 2 HF(g) → 2 F(surface) + H₂O(g)", "mean_from_the_starting_surface": {"r²SCAN+rVV10": -1.66, "RPBE": -1.63, "rev-vdW-DF2": -1.57, "HSE06": -1.58}, "methods_on_its_sign": "they agree", "mean_from_2_to_4_in_the_cell": {"r²SCAN+rVV10": -1.54, "RPBE": -1.5, "rev-vdW-DF2": -1.44, "HSE06": -1.46}}, {"reaction": "O(surface) + F₂(g) → 2 F(surface) + 1/2 O₂(g)", "mean_from_the_starting_surface": {"r²SCAN+rVV10": -4.8, "RPBE": -4.66, "rev-vdW-DF2": -4.57, "HSE06": -4.78}, "methods_on_its_sign": "they agree"}], "taking_off_an_atom": {"about": "The energy to take one atom of the surface into the gas, alone or with ligands from within 5 Å. PET-MAD-S ranked up to 12 unlike atoms that have enough within that reach, mostly with only their own and the nearest others, and DFT relaxed what the easiest of those left behind. That had no further search, so each value is an upper bound on its reaction's energy in this cell. A lone atom was taken from a modified site. Bonds and moves are net changes, since a like atom can drop into the hole. Only these products were tried.", "from_this_surface": [{"leaves_as": "SiF₄(g)", "its_unpaired_electrons_in_r²SCAN+rVV10": 0, "energy_eV": {"r²SCAN+rVV10": 6.98, "RPBE": 5.11, "rev-vdW-DF2": 6.08, "HSE06": 6.51}, "methods_on_the_sign": "they agree", "bonds_cut": {"Si–O": 4, "Si–F": 4}, "net_bonds_gained_by_the_rest": {"Si–O": 4}, "its_ligands": "It had none of its 4 ligands, and took 4 from other atoms.", "atoms_tried": 6, "largest_move_of_the_rest_Å": 2.72, "with_the_rest_in_its_lowest_known_form": {"about": "Another calculation reached a lower structure of the remaining atoms, by taking SiF₄ off the surface with O replaced by 2 F (4 in the cell), in another structure of that surface. Getting there from this one may take several hops, which weren't calculated.", "energy_eV": {"r²SCAN+rVV10": 2.94, "RPBE": 2.12, "rev-vdW-DF2": 2.52, "HSE06": 2.66}}}]}, "the_modified_layer": {"about": "All in r²SCAN+rVV10, as means over each group. For the surface's own atoms, two numbers are the values before and after the modification. Bonds are judged by distance. A back bond joins two of the starting surface's atoms, other than H and terminal groups, and counts as broken once it's 25% longer or another atom has gone into it. ICOHP (more negative for a stronger covalent bond, and not a bond energy) and the bond order ICOBI come from our DFT code's own, still provisional projection, and compare only between bonds of the same elements. Bader's charges are left out where their basins are in doubt. Löwdin's depend on the projection, and show only trends.", "added_atoms": [{"atoms": "8 F, bonded to 1 Si", "height_over_those_Å": 0.96, "Bader_charge_e": -0.87, "Löwdin_charge_e": -0.47, "F–Si": {"length_Å": 1.573, "ICOHP_eV": -9.11, "ICOBI": 0.67}}], "lowest_and_highest_added_atom_over_the_starting_top_Å": [-3.03, 2.24], "mean_distance_to_the_nearest_like_added_atom_Å": {"F": 4.68}, "the_surface's_atoms": [{"atoms": "8 Si, bonded to 1 F of the added atoms", "rise_Å": 0.62, "Bader_charge_e": [3.35, 3.37], "change_of_Löwdin_charge_e": 0.09, "back_bonds_an_atom": {"before": 4.0, "kept": 3.0, "lost_in_the_exchange": 1.0}, "kept_back_bonds": {"to": "O", "length_Å": [1.609, 1.605], "ICOHP_eV": [-9.12, -9.19], "ICOBI": [0.759, 0.766]}}], "broken_back_bonds_in_the_cell": 0}, "levels_eV": {"about": "The edges are the highest filled and lowest empty levels on the mesh, from the vacuum over the top face. The whole slab's are often states of its untreated back, so the upper half's take only levels with a third or more of their weight above about the starting slab's middle, and can jump by 1 eV or more as a level crosses that share. They are a thin slab's, which may be surface states, and aren't the bulk's ionisation energy or electron affinity.", "edges": {"r²SCAN+rVV10": {"before": {"whole_slab": [-8.75, -2.26], "upper_half": [-8.84, -1.56]}, "after": {"whole_slab": [-9.11, -2.58], "upper_half": [-9.12, -1.9]}}, "HSE06": {"before": {"whole_slab": [-9.69, -1.99], "upper_half": [-9.74, -1.36]}, "after": {"whole_slab": [-10.04, -2.35], "upper_half": [-10.04, -1.72]}}}, "rise_of_the_vacuum_level_over_the_held_atoms'_potential": {"r²SCAN+rVV10": 0.36, "RPBE": 0.36, "rev-vdW-DF2": 0.34, "HSE06": 0.38}}, "other_structures": {"others_that_r²SCAN+rVV10_relaxed_to_within_0.01_to_0.2_eV_a_cell": 1, "some_with_other_sites_or_bonds (which needn't be the next lowest)": [{"r²SCAN+rVV10_energy_above_this_one_eV_a_cell": 0.05, "added_atoms": "8 F bonded to 1 Si. Broken bonds of the surface's own: 13. New ones: 13."}, {"r²SCAN+rVV10_energy_above_this_one_eV_a_cell": 1.25, "added_atoms": "8 F bonded to 1 Si. Broken bonds of the surface's own: 1. New ones: 1."}]}, "structure": {"about": "Relaxed in r²SCAN+rVV10, in Cartesian Å, and without its 42 deepest atoms.", "cell": [[12.878, 0.0, 0.0], [-6.439, 11.153, 0.0], [0.0, 0.0, 27.0]], "added": ["F -0.98 5.81 12.18", "F 0.04 1.05 12.16", "F 7.49 7.47 12.14", "F -1.92 10.50 12.13", "F 7.61 8.01 7.19", "F 0.10 1.57 7.05", "F 4.60 0.01 6.93", "F -0.93 6.37 6.90"], "others": ["Si -0.67 6.04 10.65", "Si 0.30 1.26 10.62", "Si -1.61 10.78 10.62", "Si 7.66 7.67 10.59", "O 0.71 6.85 10.51", "O 6.21 0.44 10.51", "O 1.66 2.09 10.42", "O -3.87 8.50 10.31", "O 6.37 8.43 10.02", "O -1.90 6.81 9.97", "O 3.62 0.45 9.97", "O -0.93 2.04 9.97", "O 9.91 3.63 9.96", "O 4.34 10.05 9.93", "O 5.25 5.31 9.90", "O -0.50 4.62 9.90", "O -6.02 10.99 9.89", "O 7.76 6.24 9.86", "O -1.47 9.39 9.80", "O 7.29 3.67 9.79", "O 1.69 9.98 9.75", "O 2.61 5.21 9.75", "O 8.54 1.40 9.65", "O 4.00 3.02 9.60", "O 3.03 7.79 9.58", "Si 2.95 1.81 9.49", "Si -2.52 8.20 9.48", "Si 7.43 0.25 9.47", "Si 1.92 6.64 9.46", "Si 5.86 9.82 9.40", "Si -1.46 3.44 9.39", "Si 6.75 5.12 9.33", "Si 8.62 2.96 9.26", "Si 3.06 9.36 9.21", "Si 3.98 4.58 9.21", "O 1.35 6.64 7.96", "O 6.90 0.28 7.95", "O 2.49 1.71 7.95", "O -2.82 8.15 7.91", "O 5.79 9.75 7.78", "O -1.55 3.41 7.78", "O 6.68 5.10 7.71", "O 8.76 3.15 7.64", "O 3.20 9.58 7.60", "O 4.10 4.78 7.58", "Si 10.12 3.07 6.75", "Si 4.59 9.45 6.74", "Si 5.48 4.68 6.71", "Si -3.79 7.85 6.67", "Si 1.62 1.44 6.65", "Si -0.30 11.03 6.61", "Si 0.61 6.25 6.61", "O 5.55 3.16 6.14", "O 4.62 7.95 6.13", "O -0.03 9.52 6.13", "O 10.13 1.59 6.12", "O 0.89 4.75 6.12", "O 9.17 6.36 6.10", "O -4.66 11.11 6.09", "O 10.24 4.09 5.50", "O 2.01 2.50 5.49", "O 4.72 10.45 5.48", "O -3.48 8.88 5.47", "O 1.08 7.26 5.45", "O 6.59 0.88 5.44", "O 5.60 5.65 5.43", "Si -3.97 10.30 4.89", "Si 1.54 3.93 4.89", "Si 0.63 8.71 4.89", "Si 6.14 2.33 4.89", "Si 5.22 7.11 4.89", "Si 10.74 0.74 4.89", "Si -3.05 5.52 4.89", "O -2.71 11.10 4.29", "O 2.81 4.72 4.29", "O 1.89 9.50 4.29", "O 7.41 3.13 4.29", "O 6.49 7.91 4.29", "O -0.87 1.54 4.29", "O -1.79 6.32 4.29"]}, "run_times": ["r²SCAN+rVV10 relaxation of the starting surface in our DFT code, with other functionals' single points (126 atoms): 661 s on 16 vCPUs (AMD EPYC).", "r²SCAN+rVV10 relaxations of a gas in our DFT code, with other functionals' single points, 5 runs (2 to 5 atoms): 69 to 1,851 s each on 8 vCPUs (AMD EPYC).", "relaxations with the treatment undone, on the learned potential PET-MAD-S (1.6): 182 s on 16 vCPUs (AMD EPYC 9755).", "HSE06 single points in our DFT code, from r²SCAN+rVV10's states (126 atoms): 1,270 s on 32 vCPUs (Intel Xeon).", "basin hopping on the learned potentials PET-MAD-XS and PET-MAD-S (1.6), 4 runs (130 atoms): 1,610 to 2,251 s each on 16 vCPUs (AMD EPYC, Intel Xeon).", "random changes to structures, with no calculation: 8 s on 4 vCPUs (Intel Xeon).", "relaxations with a learned potential, and not DFT, 6 runs (130 atoms): 1 to 32 s each on one shared H100.", "r²SCAN+rVV10 relaxations of a coverage's candidates in our DFT code, with other functionals' single points, 3 runs (130 atoms): 498 to 1,789 s each on 16 vCPUs (AMD EPYC).", "r²SCAN+rVV10 relaxations of the surfaces that products leave behind, in our DFT code, with other functionals' single points (125 atoms): 958 s on 16 vCPUs (Intel Xeon).", "HSE06 single points in our DFT code, from r²SCAN+rVV10's states (130 atoms): 56 s on one H100."]}